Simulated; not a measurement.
{"formula": "TiFeRuSi", "space_group": "F-43m", "property": "relaxed structure and formation energy", "method": {"name": "r²SCAN", "program": "dft", "known_error": "On alloys and other crystals with few anions or none in our tests, it missed measured formation enthalpies by 0.05 eV per atom and volumes by 1.5% on average. Its competing phases and elements may have used one too. Put on one zero, their energies agreed within 0.13 meV per atom in nine of ten, but about one magnetic run in fifty ended in another state."}, "notes": ["A learned potential took the relaxation's first steps, and DFT finished it. No distortion of lower symmetry was looked for, except any that an order of spins or orbitals brings, so the crystal may be unstable against one.", "The hull is built from a list of measured and predicted phases of these elements, in the same method. Most of those were relaxed by a learned potential and then loosely by DFT, which in a few left the potential's cell as it was.", "In our tests the cohesive energies of 22 transition metals missed by 0.4 eV per atom on average, and a compound carries its elements' errors in proportion.", "Our list of phases has no other structure of this formula, so none was compared.", "r²SCAN puts the magnetic metals Cr, Fe and Co too low in energy beside many of their compounds, so one that has been made can seem unstable, most of all where that element is among its competing phases. In our tests, the formation energies of CoSb, Co₂P, Zr₂Co, HfCo₂, FeGe, FeSi and Cr₃Si lay about 0.1 to 0.2 eV per atom above measured ones, but those of Pt's alloys with Cr or Fe (CrPt₃, FePt, FePt₃ and Fe₃Pt) lay about as far below.", "In an intermetallic compound, boride, carbide or silicide of a transition metal, the gap in r²SCAN can be too wide as well as too narrow."], "caution": "Some of these results are doubtful; see the notes after them.", "structure": {"cell": {"a": 5.821}, "sites": [["Ti", "4a", 0, 0, 0], ["Fe", "4c", 0.25, 0.25, 0.25], ["Ru", "4d", 0.75, 0.75, 0.75], ["Si", "4b", 0.5, 0.5, 0.5]], "relaxed_in": "r²SCAN", "before_relaxation": {"source": "a calculated one from the Open Quantum Materials Database", "space_group": "F-43m", "cell": {"a": 5.85}, "sites": [["Ti", "4a", 0, 0, 0], ["Fe", "4c", 0.25, 0.25, 0.25], ["Ru", "4d", 0.75, 0.75, 0.75], ["Si", "4b", 0.5, 0.5, 0.5]]}}, "values": {"formation_energy_eV_per_atom": -0.708, "energy_above_hull_meV_per_atom": 39, "cohesive_energy_eV_per_atom": 5.79, "band_gap_eV": 0.59, "gap_is_direct": false, "least_direct_gap_eV": 0.72, "density_g_per_cm3": 7.84, "volume_Å3_per_atom": 12.33, "magnetic_order": "none", "dimensions_of_bonding": 3, "is_polar": false, "nearest_neighbours_Å": {"Fe–Si": 2.52, "Ti–Fe": 2.52, "Ti–Ru": 2.52}, "neighbours": {"Ti": "4 Fe at 2.52 Å, 4 Ru at 2.52 Å and 6 Si at 2.91 Å", "Fe": "4 Ti at 2.52 Å, 4 Si at 2.52 Å and 6 Ru at 2.91 Å", "Ru": "4 Ti at 2.52 Å, 4 Si at 2.52 Å and 6 Fe at 2.91 Å", "Si": "4 Fe at 2.52 Å, 4 Ru at 2.52 Å and 6 Ti at 2.91 Å"}, "lowest_mixture_of_other_formulas": [{"formula": "Fe2TiSi", "space_group": "Fm-3m", "share_of_atoms": 0.5, "formation_energy_eV_per_atom": -0.525, "structure_is_from": "the Materials Project"}, {"formula": "Ru2TiSi", "space_group": "Fm-3m", "share_of_atoms": 0.5, "formation_energy_eV_per_atom": -0.968, "structure_is_from": "the Materials Project"}], "energy_above_that_mixture_meV_per_atom": 39}, "notes_on_the_results": {"notes": ["With a gap as narrow as this crystal's, r²SCAN can put the wrong valley lowest, as it does in Ge.", "The formation energy is relative to ω-Ti (lower in r²SCAN than its usual form), ferromagnetic bcc Fe, hcp Ru and diamond Si.", "No moments survive from a start with parallel spins.", "The band gap is indirect, from Γ to X. The least direct gap lies at Γ."]}, "run_times": {"relaxation_and_ground_state": ["The learned potential PET-OMat, first guess at the structure, which DFT may not use (4 atoms): 10 s on 4 vCPUs (AMD EPYC).", "r²SCAN single point, 3 runs (4 atoms): from 6 s (1,024 k-points) to 7 s (6×6×6 k-mesh, spin-polarised) on 4 vCPUs (AMD EPYC), summing to 19 s.", "r²SCAN relaxation (4 atoms, 7×7×7 k-mesh, 5 steps): 7 s on 4 vCPUs (AMD EPYC).", "r²SCAN single point with band energies, 2 runs (4 atoms, 432 k-points): 6 s (bands at 11 k-points) and 8 s (bands at 97 k-points) on 4 vCPUs (AMD EPYC).", "Together these used 3.3 vCPU-minutes."]}}